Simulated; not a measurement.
{"formula": "MgTa2O6", "space_group": "Pbcn", "property": "point defect", "of": {"defect": "Li on Mg's site"}, "method": {"name": "HSE06 supercell at one k-point, with the atoms held where r²SCAN left them after a search in PBEsol, and corrected for its size", "program": "VASP 6.6.1, with our DFT code for the band gap and the permittivities, and pydefect 0.10.1 for the correction", "known_error": "Only two deep acceptors' levels were checked, which were 0.06 and 0.13 eV deeper than measured; it binds localised holes less deeply than our study in r²SCAN, by up to 2 eV in the widest gaps."}, "notes": ["Charges from +1 to −1 were calculated, in a supercell of 144 atoms whose images lie 11.4 Å apart. There, at one mean-value k-point, away from Γ, VASP relaxed ten defect structures with PBEsol, and then, with r²SCAN, the best at each charge that the defect held. A relaxation stops, often at its first step in the second functional, once it is predicted to gain under 4 meV more in the first or 8 meV in the second, and that gain is counted. One that runs out of steps may have up to 50 meV left. The size correction (after Kumagai and Oba) uses a static permittivity of 12 to 24 by axis.", "Only the nearest neighbours are listed, so longer bonds may be left out.", "In such a compound of Ta, HSE06's gap may be too wide as well as too narrow, and the levels' depths err with it.", "The remaining notes are on the crystal's structure and ground state.", "In a wide-gap oxide of Ti, V, Nb, Ta, Mo or W, the gap in r²SCAN is typically 0 to 15% below the measured edge of absorption, by our tests."], "caution": "Some of these results are doubtful; see the notes after them.", "values": {"host_band_gap_eV": 5.76, "stable_charges": [0, -1], "further_charges_may_be_stable": true, "transition_levels": [{"charges": "0/-1", "above_valence_band_eV": 0.73, "below_conduction_band_eV": 5.03}]}, "structure": {"cell": {"a": 14.19, "b": 5.713, "c": 5.038}, "sites": [["Mg", "4c", 0, 0.1606, 0.25], ["Ta", "8d", 0.1598, 0.3215, 0.7424], ["O", "8d", 0.0793, 0.1155, 0.5902], ["O", "8d", 0.0962, 0.3952, 0.0712], ["O", "8d", 0.2442, 0.3745, 0.4176]], "relaxed_in": "r²SCAN", "starting_structure": "a guess, made by putting other elements into another crystal's structure, and relaxing or resizing it with learned potentials"}, "ground_state": {"method": "r²SCAN", "program": "our DFT code", "energy_above_hull_meV_per_atom": 0, "magnetic_order": "none"}, "notes_on_the_results": {"notes": ["VASP then ran HSE06 on two of the defect's structures and on the perfect cell, with the atoms held. Those are the states that were stable in r²SCAN or might become so, and the hybrid hasn't tested any other charge. The valence-band top is the perfect cell's highest level, moved by r²SCAN's step from its k-point to the true top, and the gap of 5.8 eV is HSE06's by our DFT code. These values leave out spin–orbit coupling, which narrows the ground state's gap by 0.03 eV.", "As the Fermi level rises through the gap, the defect's charge goes from 0 to −1. (0/−1) lies 0.73 eV above the valence-band top and 5.03 eV below the conduction-band bottom. No positive state was found to be stable in the gap (but no starting structure put a second hole into the first one's distortion).", "Counting from the valence-band top, the study from r²SCAN's energies, in the same gap, has (0/−1) at 0.89 eV. That study's energy at a charge of 0 isn't plain r²SCAN's, whose self-interaction tends to spread a carrier. The trapped hole's energy is taken from its orbital, as calculated in the same structure without that carrier.", "At a charge of −1, it has 6 O at 2.10 to 2.16 Å, where Mg had 6 O at 2.07 to 2.11 Å. At a charge of 0, with one unpaired electron and 73% of the atoms' spin on one O, it has 6 O at 2.00 to 2.20 Å, where Mg had 6 O at 2.07 to 2.11 Å.", "At a charge of 0, HSE06 leaves a force of 0.9 eV/Å, net of any in the perfect cell, on an atom, so that state might gain up to some tenths of an eV by relaxing. With self-interaction taken out, the study in r²SCAN traps a hole 0.89 eV from the valence-band top, at a charge of 0. Methods can differ by half an eV or more on such a carrier, even on one structure."]}, "run_times": {"this_property": ["Our DFT code, r²SCAN single point (36 atoms, 24 k-points): 12 s on 4 vCPUs (Intel Xeon).", "Our DFT code, HSE06 single point with band energies (36 atoms, 18 k-points, bands at 2 k-points): 74 s on 16 vCPUs (AMD EPYC).", "Our DFT code, r²SCAN single point with band energies (36 atoms, 50 k-points, bands at 4 k-points): 5 s on 16 vCPUs (AMD EPYC).", "Our DFT code, r²SCAN DFPT Γ-point phonons, permittivity and Born charges with their ground state (36 atoms, 24 k-points, further k-points of its own for the field's response): 77 s on 16 vCPUs (AMD EPYC).", "pydefect, finite-size charge corrections, 15 runs: 1 to 2 s each on 4 vCPUs, summing to 28 s.", "Its runs, timed or not, include those on the perfect crystal, and the semilocal search for the defect's structures."]}}